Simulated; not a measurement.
{"formula": "(H3O)HSO4", "space_group": "P2_1/c", "property": "spin–orbit splittings at the band edges", "method": {"name": "r²SCAN with spin–orbit coupling", "program": "dft", "known_error": "In our tests on 11 semiconductors with no atom heavier than tellurium, r²SCAN's split-off energies were typically 5% under the measured ones (in Carrier and Wei, arXiv:cond-mat/0403409), while its gaps are usually too narrow, and its spin splittings have had only one test against measurement (Sakano et al., arXiv:1205.3005)."}, "notes": ["The bands, and so the gap, were made self-consistent with spin–orbit coupling, with no atom moved.", "The crystal has an inversion, which with time reversal keeps every level twofold, so no band's spins are split.", "The remaining notes are on the crystal's structure and ground state.", "In a crystal of molecules, the gap in r²SCAN+rVV10 was typically 35 to 45% narrower than by G₀W₀ in our tests."], "structure": {"cell": {"a": 6.944, "b": 6.917, "c": 8.005, "beta": 106.19}, "sites": [["H", "4e", 0.0932, 0.1834, 0.104], ["H", "4e", 0.2313, 0.6656, 0.795], ["H", "4e", 0.2769, 0.6163, 0.2252], ["H", "4e", 0.4073, 0.6933, 0.4177], ["S", "4e", 0.2494, 0.1557, 0.4569], ["O", "4e", 0.0559, 0.2408, 0.4926], ["O", "4e", 0.1713, 0.0638, 0.2852], ["O", "4e", 0.2701, 0.6973, 0.328], ["O", "4e", 0.3385, 0.0145, 0.5904], ["O", "4e", 0.3841, 0.1834, 0.9545]], "relaxed_in": "r²SCAN+rVV10", "starting_structure": "a measured one from the Crystallography Open Database"}, "values": {"r²SCAN_gap_without_the_coupling_eV": 6.64, "r²SCAN_gap_with_the_coupling_eV": 6.64, "valence_top_at": "Γ", "conduction_bottom_at": "Γ", "valence_spin_splitting_meV": 0, "valence_spin_splitting_coefficient_α_eV_Å": 0, "conduction_spin_splitting_meV": 0, "conduction_spin_splitting_coefficient_α_eV_Å": 0}, "ground_state": {"method": "r²SCAN+rVV10", "program": "dft", "energy_above_hull_meV_per_atom": 0, "magnetic_order": "none"}, "notes_on_the_results": {"notes": ["Without the coupling, neither edge is a threefold level that lies clear of the other bands, so no split-off energy is given."]}, "run_times": {"this_property": ["r²SCAN single point (40 atoms, 24 k-points): 11 s on 4 vCPUs (AMD EPYC).", "r²SCAN single point (40 atoms, 120 k-points): 11 s on 16 vCPUs (AMD EPYC).", "r²SCAN single point with band energies, 2 runs (40 atoms, 24 k-points): 8 s (bands at 16 k-points) and 14 s (bands at 84 k-points) on 16 vCPUs (AMD EPYC).", "r²SCAN+SOC single point with band energies (40 atoms, 24 k-points, with a search for the band edges over many further k-points): 21 s on 16 vCPUs (AMD EPYC).", "Together these used 15 vCPU-minutes."]}}